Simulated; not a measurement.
{"reaction": "[Pb(C₃H₄N₂)(H₂O)₅]²⁺ + C₃H₄N₂ ⇌ [Pb(C₃H₄N₂)₂(H₂O)₄]²⁺ + H₂O", "what": "Binding of C₃H₄N₂, to give Pb(II) with 2 × pyrazole, at a net charge of +2", "ligand": {"name": "pyrazole", "as_a_neutral_molecule": "C₃H₄N₂", "SMILES_without_its_movable_protons,_and_with_its_donors_numbered": "c1cc[n-:1][n:2]1"}, "about": "An equilibrium in water at 25 °C and infinite dilution, of the sort that decides what wet etches, cleans and polishes dissolve and keep in solution. A complex here has one central atom, and is given in its lowest form found, with whatever number of bound waters that has. Ions and ligands are crossed to fill series, so many of these species would really precipitate, polymerise or react further, or form too slowly to be seen, and none of that is considered.", "series": ["Binding of C₃H₄N₂, to give M(II) with 2 × pyrazole, at a net charge of +2", "Binding of L, with a charge of 0, to give Pb(II) with 2 × L, at a net charge of +2", "Binding of C₃H₄N₂, to give Pb(II) with n × pyrazole, at a net charge of +2"], "method": {"solvent": "There are two models of the water, both inside a continuum. The fuller one gives each solute 12 explicit outer waters, beyond any that are bound to its centre. The other has no outer waters. The continuum has no hydrogen bonds, and hydrates small or highly charged ions too weakly, so without outer waters a reaction that neutralises charge is often too favourable by many powers of ten.", "structures": "The learned potential OrbMol-v2, with a cheap continuum and corrections from DFT, searched the number of bound waters, the donors, the protons' places, the shape and the conformation. The lowest forms were then relaxed in B3LYP-D4 by PySCF, in C-PCM water with SMD's radii, with def2-SVP on H to F, def2-TZVP on heavier atoms (less the main groups' f functions), and diffuse functions on N, chalcogens and halogens. They were ranked by their free energy in ωB97M-V, the main method, less 8 kJ/mol for each bound water, which is our estimate of its gain from outer waters. The lowest was given outer waters, as were any close second and any likely form with one or two more bound waters, which may last only among outer ones. The lowest of those was then taken, by that method and the potential's vibrations, or by DFT's own where those were in doubt. It's used in every method. The model with no outer waters uses the form from which that cluster was begun, which needn't be its own lowest. Except under its clusters, a species is described below as it is with no outer waters.", "outer_waters": "The learned potential searched about 250 arrangements of the outer waters on that form, and B3LYP-D4 relaxed the whole of the likeliest cluster in which the solute keeps its protons and ligands. Its vibrations are from one-sided differences of DFT's forces, less the potential's estimate of their anharmonic error. A solute X has the chemical potential of X(H₂O)₁₂, less that of (H₂O)₁₂ at a twelfth of the liquid's concentration. One minimum so stands for the liquid's many arrangements. Bound waters may come off as it relaxes, which leaves more than 12 outer ones, and those further ones are subtracted at water's own chemical potential. The solute's conformation isn't searched again among the waters, so it may keep an inner hydrogen bond that they would really open. A free ligand, or an ion with only water's ligands, usually has the mean of two or three independent searches. Any CCSD(T) value with outer waters is ωB97M-V's, plus what CCSD(T) changes in the reaction without them, in which each proton is for this counted as H₃O⁺ less H₂O. There is none if a species has another form among the waters.", "free_energies": "All methods share the terms for nuclear motion: a rigid rotor with B3LYP-D4's unscaled harmonic vibrations, from differences of its forces, with Grimme's free-rotor entropy for modes under about 100 cm⁻¹. Small imaginary wavenumbers, which waters' nearly free turns often give, count as real. The terms include the spin's multiplicity and the symmetry number, which for a complex and its clusters is that of its donors on the nearest ideal polyhedron, halved if it's chiral and its ligand isn't. A linear complex has the whole molecule's, if that is larger. Other forms, conformers and orbital degeneracy aren't counted. Solutes are at 1 mol/L, and water is the pure liquid.", "energies": "Final energies are single points by PySCF, in the def2-TZVPD basis with density fitting, in SMD's continuum of water at 25 °C, with SMD18's radii for Br and I and at least 2 Å for each metal. Elements past Kr have def2's scalar-relativistic core potentials, and there is no other relativity, no spin–orbit coupling and no counterpoise correction. The second continuum is C-PCM, with 1.2 times the van der Waals radii (1.32 Å for H, and at least 2.4 Å for metals) and no surface tensions. The values in a vacuum are on the same structures. There most ions with two or more negative charges don't bind their last electrons, which only the basis holds in.", "water": "With outer waters, a water molecule's chemical potential is the step from (H₂O)₁₂ to (H₂O)₁₃, by the means of about 16 searches of each. Without them, it's that of one molecule in the continuum, at 55.34 mol/L.", "properties": "Charges, spins and Wiberg's bond orders are of ωB97M-V's orbitals in SMD, in intrinsic atomic orbitals that are built on the free atoms' Hartree–Fock orbitals. The frontier levels are that calculation's too, where the lowest empty one is often a diffuse state, and the dipole is about the centre of mass.", "tests": "Of 464 species that were searched again with twice the starts, 13 came out over 14 kJ/mol lower with outer waters, which is 2.5 powers of ten in a constant, and 13 as much higher. The largest fall was 25 kJ/mol. Of 925 searches of outer waters on ions that had several, 1 ended over 25 kJ/mol above their middle one, or the lower of two. Such a stray is left out, but wouldn't be noticed in a complex with a ligand, which nearly always has only one. In 189 reactions with no outer waters, ωB97M-V/def2-QZVPPD was 2.9 kJ/mol from the main method on average (4.2% of their free energies' mean size). In 189 reactions with no outer waters, ωB97M-V by Psi4 was 0.9 kJ/mol from the main method on average (1.3% of their free energies' mean size).", "runs": "The runs below include those on rival forms, whose warnings needn't apply to the forms that are used."}, "results": [{"model": "with 12 outer waters", "equation": "[Pb(C₃H₄N₂)(H₂O)₅]²⁺ + C₃H₄N₂ ⇌ [Pb(C₃H₄N₂)₂(H₂O)₄]²⁺ + H₂O", "known_error": "Against 553 binding constants that were measured, or follow from measured constants, ωB97M-V's values with 12 outer waters were 2.5 powers of ten off on average (50% of their mean size), with a mean error of +1.8. The other methods' average misses were: PBE0-D3(BJ) 3.3, r²SCAN-D4 2.9, CCSD(T) 2.5 (on 131). Between like-charged cases that differ only in the ion or the ligand, the 2741 changes were off by 67% of their measured mean size, and 92% of the 1754 of a power of ten or more had the right sign. Within one oxidation state, the 2708 changes were off by 67% of their measured mean size, and 92% of the 1736 of a power of ten or more had the right sign. The check of ωB97M-V, whose marks were 2 powers of ten, 50% and 85%, was missed. For the 270 with a ligand that we class, like this one, as binding by one donor, the mean error was +0.3, with a standard deviation of 1.9. For the 78 with this case's charges, the mean error was +2.4, with a standard deviation of 1.8. For the 24 with this ion, the mean error was +0.6, with a standard deviation of 2.6. Too few have this ligand to give an error for those.", "scatter": "Independent searches of one solute's outer waters scatter by about 6 kJ/mol, which here is a standard deviation of about 1.5 in the value.", "log₁₀ K of binding": {"ωB97M-V": 0.8, "PBE0-D3(BJ)": -0.2, "r²SCAN-D4": -0.1}, "agreement": "The 3 methods differ in sign, and span 1.0. They share the structures and the model of the water, whose errors aren't in that spread."}, {"model": "with no outer waters", "equation": "[Pb(C₃H₄N₂)(H₂O)₄]²⁺ + C₃H₄N₂ ⇌ [Pb(C₃H₄N₂)₂(H₂O)₄]²⁺", "known_error": "Against 553 binding constants that were measured, or follow from measured constants, ωB97M-V's values with no outer waters were 9.3 powers of ten off on average (185% of their mean size), with a mean error of +9.3. The other methods' average misses were: PBE0-D3(BJ) 10.0, r²SCAN-D4 10.1, LC-ωPBE-D3(BJ) 10.4, CCSD(T) 9.1 (on 188). Between like-charged cases that differ only in the ion or the ligand, the 2741 changes were off by 121% of their measured mean size, and 93% of the 1754 of a power of ten or more had the right sign. Within one oxidation state, the 2708 changes were off by 120% of their measured mean size, and 93% of the 1736 of a power of ten or more had the right sign. The check of ωB97M-V, whose marks were 2 powers of ten, 50% and 85%, was missed. For the 270 with a ligand that we class, like this one, as binding by one donor, the mean error was +6.9, with a standard deviation of 5.1. For the 78 with this case's charges, the mean error was +4.3, with a standard deviation of 3.5. For the 24 with this ion, the mean error was +7.2, with a standard deviation of 5.2. Too few have this ligand to give an error for those.", "log₁₀ K of binding": {"ωB97M-V": -0.8, "PBE0-D3(BJ)": -0.8, "r²SCAN-D4": -0.6, "LC-ωPBE-D3(BJ)": -0.8}, "agreement": "The 4 methods agree in sign, and span 0.2. They share the structures and the model of the water, whose errors aren't in that spread.", "in_another_continuum": {"ωB97M-V in C-PCM": 2.7}}], "free_energy's_parts_kJ_per_mol": {"ωB97M-V energy in a vacuum": -192.6, "ωB97M-V SMD solvation": 144.5, "B3LYP-D4 nuclear motion, with spin and symmetry": 53.0, "total with no outer waters": 4.8, "ωB97M-V change to the model with outer waters": -9.4, "total with 12 outer waters": -4.6}, "species": [{"species": "[Pb(C₃H₄N₂)(H₂O)₄]²⁺", "spin": "singlet", "coordination_number": 5, "shape": "irregular, and nearest to square pyramidal", "bonds_to_the_centre": [{"donor": "ring N of C₃H₄N₂", "B3LYP-D4_lengths_Å": [2.492], "ωB97M-V_bond_orders": [0.36]}, {"donor": "H₂O", "B3LYP-D4_lengths_Å": [2.515, 2.58, 2.632, 2.8], "ωB97M-V_bond_orders": [0.25, 0.22, 0.2, 0.14]}], "ωB97M-V_charges_e": {"Pb": 1.34, "C₃H₄N₂": 0.2, "H₂O, on average": 0.12}, "the_ligands'_movable_protons_are_on": {"ring N": 1}, "most_positive_proton": {"on": "O", "ωB97M-V_charge_e": 0.433, "B3LYP-D4_bond_length_Å": 0.972}, "ωB97M-V_levels_eV": {"highest filled": -9.868, "lowest empty": 0.399}, "ωB97M-V_dipole_D": 10.93, "ωB97M-V_SMD_solvation_energy_kJ_per_mol": -882.8, "B3LYP-D4_zero_point_energy_kJ_per_mol": 439.1, "symmetry_number": 1, "searched": {"relaxations by the learned potential": 528, "constitutions ranked by DFT": 37, "forms that DFT began to relax": 11}, "other_forms": [{"form": "[Pb(C₃H₄N₂)(H₂O)₃]²⁺", "spin": "singlet", "shape": "seesaw", "donors": {"ring N of C₃H₄N₂": 1, "H₂O": 3}, "the_ligands'_movable_protons_are_on": {"ring N": 1}, "free_energy_above_it_with_no_outer_waters_kJ_per_mol": {"ωB97M-V": -7.1, "PBE0-D3(BJ)": -7.6, "r²SCAN-D4": -4.6, "LC-ωPBE-D3(BJ)": -10.3}}, {"form": "[Pb(C₃H₄N₂)(H₂O)₂]²⁺", "spin": "singlet", "shape": "trigonal pyramidal", "donors": {"ring N of C₃H₄N₂": 1, "H₂O": 2}, "the_ligands'_movable_protons_are_on": {"ring N": 1}, "free_energy_above_it_with_no_outer_waters_kJ_per_mol": {"ωB97M-V": -2.4, "PBE0-D3(BJ)": -3.7, "r²SCAN-D4": 2.9, "LC-ωPBE-D3(BJ)": -7.9}}], "forms_compared_with_outer_waters": {"about": "Each is from its own search, and as DFT left it. Their free energies are by ωB97M-V and the learned potential's vibrations, and are unsure by about 10 kJ/mol. ", "forms": [{"form": "[Pb(C₃H₄N₂)(H₂O)₅]²⁺", "spin": "singlet", "shape": "pentagonal pyramidal", "donors": {"ring N of C₃H₄N₂": 1, "H₂O": 5}, "the_ligands'_movable_protons_are_on": {"ring N": 1}, "free_energy_kJ_per_mol": 0}, {"form": "[Pb(C₃H₄N₂)(H₂O)₄]²⁺", "spin": "singlet", "shape": "square pyramidal", "donors": {"ring N of C₃H₄N₂": 1, "H₂O": 4}, "the_ligands'_movable_protons_are_on": {"ring N": 1}, "free_energy_kJ_per_mol": 12}, {"form": "[Pb(C₃H₄N₂)(H₂O)₃]²⁺", "spin": "singlet", "shape": "seesaw", "donors": {"ring N of C₃H₄N₂": 1, "H₂O": 3}, "the_ligands'_movable_protons_are_on": {"ring N": 1}, "free_energy_kJ_per_mol": 18}]}, "its_clusters_with_outer_waters": [{"its_form_in_this_cluster": {"form": "[Pb(C₃H₄N₂)(H₂O)₅]²⁺", "spin": "singlet", "shape": "pentagonal pyramidal", "donors": {"ring N of C₃H₄N₂": 1, "H₂O": 5}, "the_ligands'_movable_protons_are_on": {"ring N": 1}}, "hydrogen_bonds_given_to_the_outer_waters": 10, "hydrogen_bonds_taken_from_them": 4, "ωB97M-V_charge_on_them_e": 0.41, "B3LYP-D4_bonds_to_the_centre_Å": {"ring N of C₃H₄N₂": [2.469], "H₂O": [2.683, 2.693, 2.696, 2.701, 2.708]}, "ωB97M-V_chemical_potential_less_that_with_no_outer_waters_kJ_per_mol": -14.3}]}, {"species": "C₃H₄N₂", "spin": "singlet", "the_ligands'_movable_protons_are_on": {"ring N": 1}, "most_positive_proton": {"on": "N", "ωB97M-V_charge_e": 0.366, "B3LYP-D4_bond_length_Å": 1.018}, "ωB97M-V_most_negative_donor's_charge_e": -0.34, "ωB97M-V_levels_eV": {"highest filled": -9.419, "lowest empty": 1.356}, "ωB97M-V_dipole_D": 3.29, "ωB97M-V_SMD_solvation_energy_kJ_per_mol": -28.4, "B3LYP-D4_zero_point_energy_kJ_per_mol": 186.8, "symmetry_number": 1, "searched": {"relaxations by the learned potential": 132, "constitutions ranked by DFT": 1, "forms that DFT began to relax": 1}, "its_clusters_with_outer_waters": [{"hydrogen_bonds_given_to_the_outer_waters": 1, "hydrogen_bonds_taken_from_them": 2, "ωB97M-V_charge_on_them_e": -0.06, "ωB97M-V_chemical_potential_less_that_with_no_outer_waters_kJ_per_mol": 16.0}, {"hydrogen_bonds_given_to_the_outer_waters": 1, "hydrogen_bonds_taken_from_them": 2, "ωB97M-V_charge_on_them_e": -0.07, "ωB97M-V_chemical_potential_less_that_with_no_outer_waters_kJ_per_mol": 16.1}, {"hydrogen_bonds_given_to_the_outer_waters": 1, "hydrogen_bonds_taken_from_them": 2, "ωB97M-V_charge_on_them_e": -0.06, "ωB97M-V_chemical_potential_less_that_with_no_outer_waters_kJ_per_mol": 13.5}]}, {"species": "[Pb(C₃H₄N₂)₂(H₂O)₄]²⁺", "spin": "singlet", "coordination_number": 6, "shape": "distorted pentagonal pyramidal", "bonds_to_the_centre": [{"donor": "ring N of C₃H₄N₂", "B3LYP-D4_lengths_Å": [2.467, 2.566], "ωB97M-V_bond_orders": [0.38, 0.31]}, {"donor": "H₂O", "B3LYP-D4_lengths_Å": [2.669, 2.692, 2.799, 2.85], "ωB97M-V_bond_orders": [0.18, 0.17, 0.14, 0.12]}], "ωB97M-V_charges_e": {"Pb": 1.24, "C₃H₄N₂, on average": 0.19, "H₂O, on average": 0.1}, "the_ligands'_movable_protons_are_on": {"ring N": 2}, "most_positive_proton": {"on": "O", "ωB97M-V_charge_e": 0.425, "B3LYP-D4_bond_length_Å": 0.97}, "ωB97M-V_levels_eV": {"highest filled": -9.629, "lowest empty": 0.494}, "ωB97M-V_dipole_D": 7.11, "ωB97M-V_SMD_solvation_energy_kJ_per_mol": -766.7, "B3LYP-D4_zero_point_energy_kJ_per_mol": 631.4, "symmetry_number": 1, "searched": {"relaxations by the learned potential": 220, "constitutions ranked by DFT": 16, "forms that DFT began to relax": 9}, "other_forms": [{"form": "[Pb(C₃H₄N₂)₂(H₂O)₃]²⁺", "spin": "singlet", "shape": "square pyramidal", "donors": {"ring N of C₃H₄N₂": 2, "H₂O": 3}, "the_ligands'_movable_protons_are_on": {"ring N": 2}, "free_energy_above_it_with_no_outer_waters_kJ_per_mol": {"ωB97M-V": -11.6, "PBE0-D3(BJ)": -15.7, "r²SCAN-D4": -9.8, "LC-ωPBE-D3(BJ)": -16.6}}, {"form": "[Pb(C₃H₄N₂)₂(H₂O)₂]²⁺", "spin": "singlet", "shape": "seesaw", "donors": {"ring N of C₃H₄N₂": 2, "H₂O": 2}, "the_ligands'_movable_protons_are_on": {"ring N": 2}, "free_energy_above_it_with_no_outer_waters_kJ_per_mol": {"ωB97M-V": -10.7, "PBE0-D3(BJ)": -15.3, "r²SCAN-D4": -7.5, "LC-ωPBE-D3(BJ)": -19.6}}], "B3LYP-D4_harmonic_wavenumbers_cm⁻¹": "28 34 40 47 58 65 67 77 84 94 105 119 126 137 146 148 158 160 166 171 174 196 212 234 259 280 296 310 329 373 392 536 585 617 617 656 658 720 723 781 782 887 890 922 923 930 932 948 950 1047 1050 1058 1062 1140 1145 1195 1200 1287 1291 1395 1398 1436 1439 1512 1519 1540 1558 1562 1569 1575 1582 3254 3262 3266 3270 3279 3281 3499 3532 3686 3687 3762 3765 3809 3822 3843 3846", "B3LYP-D4_atoms_Å": "Pb 0.000 0.000 0.000; C 2.038 3.824 -1.385; C 1.397 4.439 -0.313; C 0.536 3.454 0.204; N 0.646 2.326 -0.508; N 1.560 2.567 -1.460; H 2.783 4.185 -2.091; H 1.534 5.457 0.042; H -0.143 3.504 1.052; C 4.328 1.265 1.082; C 4.736 0.442 0.037; C 3.569 -0.243 -0.354; N 2.531 0.132 0.402; N 3.010 1.045 1.261; H 4.870 1.974 1.704; H 5.735 0.352 -0.381; H 3.432 -0.979 -1.145; O 0.385 1.027 2.458; O -1.649 0.663 -2.227; O 1.040 -0.032 -2.458; O -2.043 1.574 1.088; H 1.469 -0.860 -2.724; H -2.847 1.047 1.223; H -2.506 0.208 -2.240; H -0.477 1.483 2.470; H 2.371 1.465 1.939; H 1.788 1.821 -2.122; H 0.316 0.331 3.131; H -2.321 2.312 0.523; H 0.186 0.001 -2.928; H -1.870 1.608 -2.244", "forms_compared_with_outer_waters": {"about": "Each is from its own search, and as DFT left it. Their free energies are by ωB97M-V and the learned potential's vibrations, and are unsure by about 10 kJ/mol. ", "forms": [{"form": "[Pb(C₃H₄N₂)₂(H₂O)₄]²⁺", "spin": "singlet", "shape": "octahedral", "donors": {"ring N of C₃H₄N₂": 2, "H₂O": 4}, "the_ligands'_movable_protons_are_on": {"ring N": 2}, "free_energy_kJ_per_mol": 0}, {"form": "[Pb(C₃H₄N₂)₂(H₂O)₃]²⁺", "spin": "singlet", "shape": "square pyramidal", "donors": {"ring N of C₃H₄N₂": 2, "H₂O": 3}, "the_ligands'_movable_protons_are_on": {"ring N": 2}, "free_energy_kJ_per_mol": 3}]}, "its_clusters_with_outer_waters": [{"hydrogen_bonds_given_to_the_outer_waters": 8, "hydrogen_bonds_taken_from_them": 2, "ωB97M-V_charge_on_them_e": 0.45, "B3LYP-D4_bonds_to_the_centre_Å": {"ring N of C₃H₄N₂": [2.547, 2.61], "H₂O": [2.649, 2.649, 2.808, 2.839]}, "ωB97M-V_chemical_potential_less_that_with_no_outer_waters_kJ_per_mol": -8.5}], "the_first_cluster's_B3LYP-D4_atoms_Å": "Pb 0.000 0.000 0.000; C 2.096 3.716 -1.802; C 1.481 4.474 -0.811; C 0.676 3.554 -0.106; N 0.793 2.335 -0.636; N 1.654 2.449 -1.656; H 2.799 3.980 -2.589; H 1.600 5.538 -0.624; H 0.026 3.718 0.753; C 4.507 1.074 0.716; C 4.811 0.165 -0.292; C 3.579 -0.449 -0.600; N 2.604 0.043 0.168; N 3.184 0.964 0.953; H 5.123 1.778 1.273; H 5.782 -0.022 -0.743; H 3.360 -1.219 -1.336; O 0.707 0.931 2.377; O -2.121 1.185 -1.407; O 0.993 -0.209 -2.446; O -2.520 -0.387 1.697; H 1.191 -1.174 -2.471; H -2.241 0.079 2.512; H -2.354 0.421 -1.998; H -0.101 1.108 2.907; H 2.611 1.472 1.627; H 1.871 1.614 -2.207; H 1.137 0.155 2.818; H -3.175 0.211 1.265; H 0.378 -0.021 -3.192; H -1.821 1.894 -2.014; O 0.524 -2.485 1.269; H -0.380 -2.860 1.182; H 1.152 -3.077 0.800; O 2.680 -3.749 0.099; H 3.279 -3.304 0.754; H 2.822 -4.701 0.208; O -1.263 3.034 -3.346; H -0.529 3.639 -3.151; H -1.949 3.590 -3.749; O -0.686 0.575 -4.483; H -0.336 0.618 -5.385; H -0.867 1.505 -4.211; O 1.368 -2.921 -2.179; H 1.674 -3.465 -2.920; H 1.909 -3.200 -1.403; O -4.192 1.314 0.309; H -4.276 2.189 0.717; H -3.476 1.409 -0.371; O -2.602 -0.909 -3.081; H -1.959 -0.550 -3.726; H -2.147 -1.676 -2.649; O -1.425 -3.034 -1.814; H -0.444 -3.018 -1.862; H -1.656 -3.005 -0.860; O 1.920 -1.356 3.260; H 1.324 -1.864 2.655; H 1.742 -1.685 4.171; O 4.138 -2.464 2.023; H 4.645 -1.747 1.610; H 3.416 -2.010 2.523; O -2.140 -2.926 0.893; H -2.757 -3.552 1.301; H -2.376 -2.028 1.241; O 1.519 -2.230 5.864; H 1.012 -3.055 5.922; H 1.011 -1.598 6.398; O -1.631 1.169 3.861; H -2.092 2.018 3.951; H -1.576 0.813 4.762"}], "run_times": ["a search by a learned potential (OrbMol-v2, with a cheap continuum), with single points by B3LYP-D4 in C-PCM water in PySCF, 3 runs (3 to 25 atoms): 18 to 711 s each on 8 vCPUs (AMD EPYC).", "relaxation of the likeliest forms by B3LYP-D4 in C-PCM water, in PySCF, 2 runs (25 to 28 atoms): 647 to 700 s each on 8 vCPUs (AMD EPYC).", "a search by a learned potential (OrbMol-v2, with a cheap continuum), with single points and forces by B3LYP-D4 in C-PCM water in PySCF, 2 runs (25 to 28 atoms): 477 to 590 s each on 8 vCPUs (Intel Xeon).", "relaxation of the likeliest forms by B3LYP-D4 in C-PCM water, in PySCF, 2 runs (3 to 9 atoms): 17 to 26 s each on 4 vCPUs (AMD EPYC).", "vibrations by B3LYP-D4 in C-PCM water, in PySCF, 2 runs (3 to 9 atoms): 5 to 80 s each on 4 vCPUs (AMD EPYC, Intel Xeon).", "def2-TZVPD single points in PySCF, in four functionals in SMD water, and in ωB97M-V also in C-PCM and a vacuum, 8 runs (3 to 25 atoms): 11 to 2,054 s each on 4 vCPUs (AMD EPYC, Intel Xeon).", "vibrations by B3LYP-D4 in C-PCM water, in PySCF, 6 runs (16 to 31 atoms): 150 to 1,943 s each on 16 vCPUs (AMD EPYC).", "a search for forms with more bound waters by a learned potential (OrbMol-v2, with a cheap continuum), with single points by B3LYP-D4 in C-PCM water in PySCF, 2 runs (28 to 34 atoms): 131 to 311 s each on 8 vCPUs (AMD EPYC, Intel Xeon).", "a search of outer waters by a learned potential (OrbMol-v2, with a cheap continuum), 9 runs (45 to 70 atoms): 779 to 2,273 s each on 32 vCPUs (AMD EPYC).", "relaxation with outer waters by B3LYP-D4 in C-PCM water, in PySCF, 6 runs (45 to 61 atoms): 387 to 1,917 s each on 16 vCPUs (AMD EPYC).", "def2-TZVPD single points in PySCF, in three functionals in SMD water, 5 runs (55 to 67 atoms): 690 to 1,317 s each on 32 vCPUs (AMD EPYC).", "vibrations with outer waters by B3LYP-D4 in C-PCM water, in PySCF, 11 runs (45 to 70 atoms): 1,292 to 5,915 s each on 32 vCPUs (AMD EPYC, Intel Xeon).", "def2-TZVPD single points in PySCF, in three functionals in SMD water, 3 runs (45 atoms): 629 to 768 s each on 16 vCPUs (AMD EPYC).", "a search by a learned potential (OrbMol-v2, with a cheap continuum), with single points and forces by B3LYP-D4 in C-PCM water in PySCF (34 atoms): 1,225 s on 16 vCPUs (AMD EPYC).", "relaxation of the likeliest forms by B3LYP-D4 in C-PCM water, in PySCF (34 atoms): 1,208 s on 16 vCPUs (AMD EPYC).", "def2-TZVPD single points in PySCF, in four functionals in SMD water, and in ωB97M-V also in C-PCM and a vacuum, 2 runs (28 to 31 atoms): 806 to 1,535 s each on 8 vCPUs (AMD EPYC).", "relaxation with outer waters by B3LYP-D4 in C-PCM water, in PySCF, 3 runs (64 to 70 atoms): 876 to 1,309 s each on 32 vCPUs (AMD EPYC).", "def2-TZVPD single points in PySCF, in three functionals in SMD water (70 atoms): 1,153 s on 60 vCPUs (AMD EPYC)."]}